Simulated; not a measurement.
{"material": "monolayer PtTe₂ on Mo(111)", "family": "contacts to monolayer semiconductors", "design": {"channel": "1T-PtTe2", "contact": "Mo", "face": "(111)"}, "system": "monolayer PtTe₂ on Mo(111)", "channel": "PtTe₂", "contact": "Mo", "contact_structure": "bcc", "contact_face": "(111)", "method": "One unstrained sheet on a slab of the contact, relaxed in r²SCAN+rVV10 by our DFT code, with 0.1 eV of Gaussian smearing, from a structure that the learned potential PET-MAD had chosen and relaxed. The free sheet's HSE06 band edges, with spin–orbit shifts from r²SCAN in VASP, are placed by the electrostatic potential at the sheet's innermost atoms. The values are the cells' weighted mean.", "check_against_measurements": {"summary": "Against published spectra of 18 monolayers on clean conductors (such as those of Bruix et al.), hole barriers were 0.20 eV off (root mean square, and 0.64 at worst), and the change from one channel to another 0.13 eV off, while three monolayer transistors' electron barriers (Xing et al. and Liu et al.) were 0.16 to 0.63 eV under the calculated ones. The change from one contact to another is much less sure: in those spectra it was 0.23 eV off, no better than predicting no change (0.20), and in devices, mostly of thicker flakes that were calculated as one sheet, it was 0.34 eV off against 0.42, a gain that rests on one laboratory's series, with only 5 of 14 large calculated changes measured at half their size or more. One more measured contact gave no result, as its relaxation didn't settle. A later comparison, with one spectrum each of MoSSe, WSSe, PtTe₂, phosphorene, arsenene and PbI₂ (such as that of Sakano et al.), was worse: their hole barriers were 0.38 eV off (0.73 for phosphorene), and a change of channel 0.41 eV, against 0.73 for predicting none. Beyond those, only the dichalcogenides of Mo and W, PtSe₂, InSe and GaSe were compared. The other properties, the metallic compounds and most of the other contacts weren't.", "properties": {"electron barrier": {"bar": "missed, with an error of 0.23 eV in a change of contact in spectra, against 0.20 for predicting no change, though it met the bar in devices and, over all the spectra, for a change of channel", "least_change_taken_as_resolved": "0.45 eV"}, "hole barrier": {"bar": "missed, with an error of 0.23 eV in a change of contact in spectra, against 0.20 for predicting no change, though it met the bar in devices and, over all the spectra, for a change of channel", "least_change_taken_as_resolved": "0.45 eV"}}, "failed": {"a barrier's change between two contacts, against spectra": "an error in a change of 0.23 eV, against a bar of 0.40 and 0.20 for predicting no change, though it beat that against devices"}}, "limits": "This is an ideal, clean and static contact to an undoped sheet, unlike a metal that is evaporated straight onto one. The free sheet's edges are moved rigidly, which leaves out the contact's screening of the gap and the mixing of their states. Barriers read from transistors can be far lower. Only pure Fe, Co and Ni have spin, and no charge density wave is looked for, though a contact's free top layer can relax into one. The sheet can shift one thin slab's work function by up to about 0.3 eV.", "caution": "Some of these results are doubtful; see the notes after them.", "definitions": "The electron barrier is the sheet's conduction edge less the Fermi level, and the hole barrier the Fermi level less its valence edge. The spacing is between the two facing planes of atoms. The work of separation parts the two without letting either relax.", "free_sheet": {"structure": "1T", "lattice_A": [3.959, 3.959], "ionisation_energy_eV": 4.578, "electron_affinity_eV": 3.926}, "values": {"electron_barrier_eV": 1.211, "hole_barrier_eV": -0.56, "work_function_of_slab_underside_eV": 4.059, "vacuum_level_change_on_adding_sheet_eV": 0.639, "rigid_work_of_separation_J_per_m2": 2.688, "spacing_between_outer_planes_A": 1.826}, "cells": [{"contact_thickness": "9 planes", "contact_strains": [0.0096, 0.0096], "area_A2": 122.14, "weight": 0.5, "values": {"electron_barrier_eV": 1.213, "hole_barrier_eV": -0.562, "work_function_of_slab_underside_eV": 3.993, "vacuum_level_change_on_adding_sheet_eV": 0.712, "rigid_work_of_separation_J_per_m2": 2.745, "spacing_between_outer_planes_A": 1.819}, "largest_force_eV_per_A": 0.033, "structure_from_learned_potential": {"cell_A": [[11.876, 0.0, 0.0], [-5.938, 10.285, 0.0], [0.0, 0.0, 25.839]], "symbols": ["Te", "Pt", "Te", "Te", "Pt", "Te", "Te", "Pt", "Te", "Te", "Pt", "Te", "Te", "Pt", "Te", "Te", "Pt", "Te", "Te", "Pt", "Te", "Te", "Pt", "Te", "Te", "Pt", "Te", "Mo", "Mo", "Mo", "Mo", "Mo", "Mo", "Mo", "Mo", "Mo", "Mo", "Mo", "Mo", "Mo", "Mo", "Mo", "Mo", "Mo", "Mo", "Mo", "Mo", "Mo", "Mo", "Mo", "Mo", "Mo", "Mo", "Mo", "Mo", "Mo", "Mo", "Mo", "Mo", "Mo", "Mo", "Mo", "Mo", "Mo", "Mo", "Mo", "Mo", "Mo", "Mo", "Mo", "Mo", "Mo", "Mo", "Mo", "Mo", "Mo", "Mo", "Mo", "Mo", "Mo", "Mo", "Mo", "Mo", "Mo", "Mo", "Mo", "Mo", "Mo", "Mo", "Mo"], "positions_A": [[-0.232, 0.954, 18.601], [-0.242, 3.203, 17.07], [1.709, 2.006, 15.281], [-2.251, 4.211, 18.559], [-2.42, 6.598, 17.05], [-0.293, 5.837, 15.766], [-4.15, 7.818, 18.584], [-4.369, 10.028, 17.051], [-2.256, 9.403, 15.528], [3.493, 0.909, 18.591], [3.579, 3.081, 17.085], [6.086, 1.761, 15.663], [1.655, 4.2, 18.649], [1.572, 6.594, 17.597], [3.12, 5.182, 15.484], [-0.823, 7.799, 18.839], [-0.3, 10.077, 17.511], [1.644, 8.836, 16.364], [7.765, 1.106, 18.818], [7.685, 3.203, 17.129], [10.093, 1.655, 15.517], [5.491, 4.255, 18.545], [5.614, 6.432, 17.11], [7.578, 5.396, 15.635], [3.788, 7.413, 18.838], [3.669, 9.93, 17.519], [5.254, 8.611, 15.747], [0.051, 0.107, 13.854], [4.137, 1.451, 13.835], [0.898, 4.345, 13.842], [-2.506, 7.244, 13.941], [8.371, 2.956, 13.927], [5.158, 5.958, 13.911], [1.707, 8.809, 13.718], [4.245, 8.316, 13.076], [-3.406, 9.752, 13.011], [-0.877, 2.481, 13.009], [7.639, 5.387, 12.98], [6.804, 0.974, 13.063], [3.433, 3.919, 13.016], [-0.018, 6.868, 13.079], [2.545, 6.367, 12.197], [6.786, 7.836, 12.197], [9.331, 0.49, 12.197], [5.938, 3.428, 12.197], [-0.848, 9.305, 12.197], [1.696, 1.959, 12.197], [-1.696, 4.898, 12.197], [0.848, 4.408, 11.261], [5.09, 5.877, 11.261], [1.696, 8.816, 11.261], [4.241, 1.469, 11.261], [-2.545, 7.346, 11.261], [-5.938, 10.285, 11.261], [8.483, 2.938, 11.261], [-0.848, 2.449, 10.348], [3.393, 3.918, 10.348], [0.0, 6.856, 10.348], [-3.393, 9.795, 10.348], [7.634, 5.387, 10.348], [4.241, 8.326, 10.348], [6.786, 0.98, 10.348], [9.331, 0.49, 9.446], [1.696, 1.959, 9.446], [-1.696, 4.898, 9.446], [6.786, 7.836, 9.446], [5.938, 3.428, 9.446], [2.545, 6.367, 9.446], [-0.848, 9.305, 9.446], [1.696, 8.816, 8.435], [0.0, 0.0, 8.435], [8.483, 2.938, 8.435], [5.09, 5.877, 8.435], [4.241, 1.469, 8.435], [0.848, 4.408, 8.435], [-2.545, 7.346, 8.435], [0.0, 6.856, 7.717], [4.241, 8.326, 7.717], [6.786, 0.98, 7.717], [3.393, 3.918, 7.717], [-3.393, 9.795, 7.717], [-0.848, 2.449, 7.717], [7.634, 5.387, 7.717], [-1.696, 4.898, 7.0], [2.545, 6.367, 7.0], [-0.848, 9.305, 7.0], [1.696, 1.959, 7.0], [6.786, 7.836, 7.0], [9.331, 0.49, 7.0], [5.938, 3.428, 7.0]]}, "structure_after_dft": {"cell_A": [[11.876, 0.0, 0.0], [-5.938, 10.285, 0.0], [0.0, 0.0, 25.839]], "symbols": ["Te", "Pt", "Te", "Te", "Pt", "Te", "Te", "Pt", "Te", "Te", "Pt", "Te", "Te", "Pt", "Te", "Te", "Pt", "Te", "Te", "Pt", "Te", "Te", "Pt", "Te", "Te", "Pt", "Te", "Mo", "Mo", "Mo", "Mo", "Mo", "Mo", "Mo", "Mo", "Mo", "Mo", "Mo", "Mo", "Mo", "Mo", "Mo", "Mo", "Mo", "Mo", "Mo", "Mo", "Mo", "Mo", "Mo", "Mo", "Mo", "Mo", "Mo", "Mo", "Mo", "Mo", "Mo", "Mo", "Mo", "Mo", "Mo", "Mo", "Mo", "Mo", "Mo", "Mo", "Mo", "Mo", "Mo", "Mo", "Mo", "Mo", "Mo", "Mo", "Mo", "Mo", "Mo", "Mo", "Mo", "Mo", "Mo", "Mo", "Mo", "Mo", "Mo", "Mo", "Mo", "Mo", "Mo"], "positions_A": [[-0.182, 0.847, 18.608], [-0.208, 3.082, 17.125], [1.699, 1.968, 15.198], [-2.231, 4.177, 18.502], [-2.391, 6.579, 17.088], [-0.305, 5.841, 15.708], [-4.221, 7.777, 18.484], [-4.276, 10.063, 17.085], [-2.24, 9.39, 15.565], [3.564, 0.907, 18.617], [3.554, 3.054, 17.127], [6.07, 1.729, 15.681], [1.634, 4.155, 18.642], [1.59, 6.548, 17.533], [3.15, 5.135, 15.571], [-0.655, 7.706, 18.79], [-0.26, 10.042, 17.528], [1.665, 8.823, 16.379], [7.81, 1.113, 18.79], [7.708, 3.183, 17.09], [10.091, 1.659, 15.578], [5.54, 4.228, 18.48], [5.645, 6.42, 17.092], [7.613, 5.394, 15.65], [3.805, 7.394, 18.788], [3.694, 9.894, 17.51], [5.231, 8.576, 15.689], [0.066, 0.085, 13.833], [4.139, 1.486, 13.824], [0.884, 4.317, 13.823], [-2.479, 7.257, 13.916], [8.373, 2.924, 13.914], [5.126, 5.977, 13.915], [1.703, 8.814, 13.724], [4.244, 8.311, 13.065], [-3.387, 9.751, 13.043], [-0.892, 2.463, 13.046], [7.633, 5.386, 13.007], [6.8, 0.986, 13.065], [3.428, 3.949, 13.045], [-0.015, 6.863, 13.072], [2.545, 6.367, 12.182], [6.786, 7.836, 12.182], [9.331, 0.49, 12.182], [5.938, 3.428, 12.182], [-0.848, 9.305, 12.182], [1.696, 1.959, 12.182], [-1.696, 4.898, 12.182], [0.848, 4.408, 11.278], [5.09, 5.877, 11.278], [1.696, 8.816, 11.278], [4.241, 1.469, 11.278], [-2.545, 7.346, 11.278], [-5.938, 10.285, 11.278], [8.483, 2.938, 11.278], [-0.848, 2.449, 10.325], [3.393, 3.918, 10.325], [0.0, 6.856, 10.325], [-3.393, 9.795, 10.325], [7.634, 5.387, 10.325], [4.241, 8.326, 10.325], [6.786, 0.98, 10.325], [9.331, 0.49, 9.454], [1.696, 1.959, 9.454], [-1.696, 4.898, 9.454], [6.786, 7.836, 9.454], [5.938, 3.428, 9.454], [2.545, 6.367, 9.454], [-0.848, 9.305, 9.454], [1.696, 8.816, 8.439], [0.0, 0.0, 8.439], [8.483, 2.938, 8.439], [5.09, 5.877, 8.439], [4.241, 1.469, 8.439], [0.848, 4.408, 8.439], [-2.545, 7.346, 8.439], [0.0, 6.856, 7.732], [4.241, 8.326, 7.732], [6.786, 0.98, 7.732], [3.393, 3.918, 7.732], [-3.393, 9.795, 7.732], [-0.848, 2.449, 7.732], [7.634, 5.387, 7.732], [-1.696, 4.898, 7.014], [2.545, 6.367, 7.014], [-0.848, 9.305, 7.014], [1.696, 1.959, 7.014], [6.786, 7.836, 7.014], [9.331, 0.49, 7.014], [5.938, 3.428, 7.014]]}}, {"contact_thickness": "10 planes", "contact_strains": [0.0096, 0.0096], "area_A2": 122.14, "weight": 0.5, "values": {"electron_barrier_eV": 1.21, "hole_barrier_eV": -0.559, "work_function_of_slab_underside_eV": 4.125, "vacuum_level_change_on_adding_sheet_eV": 0.567, "rigid_work_of_separation_J_per_m2": 2.631, "spacing_between_outer_planes_A": 1.834}, "largest_force_eV_per_A": 0.035, "structure_from_learned_potential": {"cell_A": [[11.876, 0.0, 0.0], [-5.938, 10.285, 0.0], [0.0, 0.0, 26.734]], "symbols": ["Te", "Pt", "Te", "Te", "Pt", "Te", "Te", "Pt", "Te", "Te", "Pt", "Te", "Te", "Pt", "Te", "Te", "Pt", "Te", "Te", "Pt", "Te", "Te", "Pt", "Te", "Te", "Pt", "Te", "Mo", "Mo", "Mo", "Mo", "Mo", "Mo", "Mo", "Mo", "Mo", "Mo", "Mo", "Mo", "Mo", "Mo", "Mo", "Mo", "Mo", "Mo", "Mo", "Mo", "Mo", "Mo", "Mo", "Mo", "Mo", "Mo", "Mo", "Mo", "Mo", "Mo", "Mo", "Mo", "Mo", "Mo", "Mo", "Mo", "Mo", "Mo", "Mo", "Mo", "Mo", "Mo", "Mo", "Mo", "Mo", "Mo", "Mo", "Mo", "Mo", "Mo", "Mo", "Mo", "Mo", "Mo", "Mo", "Mo", "Mo", "Mo", "Mo", "Mo", "Mo", "Mo", "Mo", "Mo", "Mo", "Mo", "Mo", "Mo", "Mo", "Mo"], "positions_A": [[10.273, 0.452, 19.466], [10.092, 2.661, 17.932], [12.209, 2.04, 16.398], [8.294, 3.88, 19.482], [8.273, 6.12, 17.935], [10.188, 4.912, 16.168], [6.27, 7.093, 19.459], [6.1, 9.525, 17.972], [8.203, 8.757, 16.658], [13.701, 0.403, 19.734], [14.169, 2.697, 18.433], [16.107, 1.478, 17.26], [12.016, 3.809, 19.479], [12.151, 5.969, 17.925], [14.535, 4.695, 16.616], [10.215, 7.079, 19.495], [10.097, 9.496, 18.461], [11.632, 8.105, 16.38], [18.239, 0.034, 19.728], [18.133, 2.564, 18.422], [19.713, 1.253, 16.64], [16.329, 4.059, 19.727], [16.208, 6.124, 18.003], [18.565, 4.582, 16.403], [14.008, 7.184, 19.444], [14.137, 9.356, 18.004], [16.101, 8.332, 16.531], [0.035, -0.101, 14.795], [4.245, 1.468, 14.607], [0.757, 4.386, 14.718], [-2.487, 7.28, 14.722], [8.522, 3.033, 14.722], [4.982, 5.896, 14.797], [1.769, 8.895, 14.782], [4.243, 8.324, 13.865], [-3.403, 9.803, 13.961], [-0.866, 2.411, 13.895], [7.61, 5.422, 13.895], [6.785, 0.97, 13.96], [3.406, 3.92, 13.957], [0.041, 6.856, 13.896], [2.545, 6.367, 13.091], [6.786, 7.836, 13.091], [9.331, 0.49, 13.091], [5.938, 3.428, 13.091], [-0.848, 9.305, 13.091], [1.696, 1.959, 13.091], [-1.696, 4.898, 13.091], [0.848, 4.408, 12.186], [5.09, 5.877, 12.186], [1.696, 8.816, 12.186], [4.241, 1.469, 12.186], [-2.545, 7.346, 12.186], [-5.938, 10.285, 12.186], [8.483, 2.938, 12.186], [-0.848, 2.449, 11.236], [3.393, 3.918, 11.236], [0.0, 6.856, 11.236], [-3.393, 9.795, 11.236], [7.634, 5.387, 11.236], [4.241, 8.326, 11.236], [6.786, 0.98, 11.236], [9.331, 0.49, 10.348], [1.696, 1.959, 10.348], [-1.696, 4.898, 10.348], [6.786, 7.836, 10.348], [5.938, 3.428, 10.348], [2.545, 6.367, 10.348], [-0.848, 9.305, 10.348], [1.696, 8.816, 9.426], [0.0, 0.0, 9.426], [8.483, 2.938, 9.426], [5.09, 5.877, 9.426], [4.241, 1.469, 9.426], [0.848, 4.408, 9.426], [-2.545, 7.346, 9.426], [0.0, 6.856, 8.425], [4.241, 8.326, 8.425], [6.786, 0.98, 8.425], [3.393, 3.918, 8.425], [-3.393, 9.795, 8.425], [-0.848, 2.449, 8.425], [7.634, 5.387, 8.425], [-1.696, 4.898, 7.714], [2.545, 6.367, 7.714], [-0.848, 9.305, 7.714], [1.696, 1.959, 7.714], [6.786, 7.836, 7.714], [9.331, 0.49, 7.714], [5.938, 3.428, 7.714], [8.483, 2.938, 7.0], [0.848, 4.408, 7.0], [-2.545, 7.346, 7.0], [11.876, 0.0, 7.0], [5.09, 5.877, 7.0], [1.696, 8.816, 7.0], [4.241, 1.469, 7.0]]}, "structure_after_dft": {"cell_A": [[11.876, 0.0, 0.0], [-5.938, 10.285, 0.0], [0.0, 0.0, 26.734]], "symbols": ["Te", "Pt", "Te", "Te", "Pt", "Te", "Te", "Pt", "Te", "Te", "Pt", "Te", "Te", "Pt", "Te", "Te", "Pt", "Te", "Te", "Pt", "Te", "Te", "Pt", "Te", "Te", "Pt", "Te", "Mo", "Mo", "Mo", "Mo", "Mo", "Mo", "Mo", "Mo", "Mo", "Mo", "Mo", "Mo", "Mo", "Mo", "Mo", "Mo", "Mo", "Mo", "Mo", "Mo", "Mo", "Mo", "Mo", "Mo", "Mo", "Mo", "Mo", "Mo", "Mo", "Mo", "Mo", "Mo", "Mo", "Mo", "Mo", "Mo", "Mo", "Mo", "Mo", "Mo", "Mo", "Mo", "Mo", "Mo", "Mo", "Mo", "Mo", "Mo", "Mo", "Mo", "Mo", "Mo", "Mo", "Mo", "Mo", "Mo", "Mo", "Mo", "Mo", "Mo", "Mo", "Mo", "Mo", "Mo", "Mo", "Mo", "Mo", "Mo", "Mo", "Mo"], "positions_A": [[10.195, 0.426, 19.385], [10.14, 2.694, 17.956], [12.186, 2.027, 16.434], [8.306, 3.81, 19.467], [8.265, 6.04, 17.969], [10.177, 4.904, 16.085], [6.265, 7.105, 19.403], [6.098, 9.523, 17.989], [8.176, 8.767, 16.603], [13.784, 0.359, 19.68], [14.166, 2.693, 18.416], [16.094, 1.477, 17.267], [12.042, 3.84, 19.474], [12.082, 5.988, 17.966], [14.535, 4.683, 16.585], [10.146, 7.071, 19.483], [10.078, 9.483, 18.419], [11.65, 8.09, 16.437], [18.221, 0.056, 19.675], [18.122, 2.547, 18.4], [19.679, 1.233, 16.586], [16.302, 4.046, 19.68], [16.197, 6.119, 17.993], [18.554, 4.592, 16.439], [14.02, 7.161, 19.389], [14.128, 9.353, 17.993], [16.102, 8.331, 16.544], [0.059, -0.098, 14.78], [4.247, 1.468, 14.608], [0.75, 4.414, 14.698], [-2.5, 7.267, 14.695], [8.537, 3.022, 14.699], [4.974, 5.873, 14.777], [1.747, 8.914, 14.779], [4.241, 8.326, 13.876], [-3.402, 9.8, 13.945], [-0.852, 2.402, 13.908], [7.596, 5.413, 13.91], [6.787, 0.971, 13.94], [3.402, 3.92, 13.942], [0.042, 6.878, 13.911], [2.545, 6.367, 13.081], [6.786, 7.836, 13.081], [9.331, 0.49, 13.081], [5.938, 3.428, 13.081], [-0.848, 9.305, 13.081], [1.696, 1.959, 13.081], [-1.696, 4.898, 13.081], [0.848, 4.408, 12.17], [5.09, 5.877, 12.17], [1.696, 8.816, 12.17], [4.241, 1.469, 12.17], [-2.545, 7.346, 12.17], [-5.938, 10.285, 12.17], [8.483, 2.938, 12.17], [-0.848, 2.449, 11.261], [3.393, 3.918, 11.261], [0.0, 6.856, 11.261], [-3.393, 9.795, 11.261], [7.634, 5.387, 11.261], [4.241, 8.326, 11.261], [6.786, 0.98, 11.261], [9.331, 0.49, 10.327], [1.696, 1.959, 10.327], [-1.696, 4.898, 10.327], [6.786, 7.836, 10.327], [5.938, 3.428, 10.327], [2.545, 6.367, 10.327], [-0.848, 9.305, 10.327], [1.696, 8.816, 9.458], [0.0, 0.0, 9.458], [8.483, 2.938, 9.458], [5.09, 5.877, 9.458], [4.241, 1.469, 9.458], [0.848, 4.408, 9.458], [-2.545, 7.346, 9.458], [0.0, 6.856, 8.446], [4.241, 8.326, 8.446], [6.786, 0.98, 8.446], [3.393, 3.918, 8.446], [-3.393, 9.795, 8.446], [-0.848, 2.449, 8.446], [7.634, 5.387, 8.446], [-1.696, 4.898, 7.732], [2.545, 6.367, 7.732], [-0.848, 9.305, 7.732], [1.696, 1.959, 7.732], [6.786, 7.836, 7.732], [9.331, 0.49, 7.732], [5.938, 3.428, 7.732], [8.483, 2.938, 7.021], [0.848, 4.408, 7.021], [-2.545, 7.346, 7.021], [11.876, 0.0, 7.021], [5.09, 5.877, 7.021], [1.696, 8.816, 7.021], [4.241, 1.469, 7.021]]}}], "notes_on_the_results": {"notes": ["in the first cell, the atoms of the sheet's lowest plane lie from 1.35 to 2.53 Å over the contact's top plane, and the barriers are means over places that differ by up to 0.16 eV", "in the second cell, the atoms of the sheet's lowest plane lie from 1.37 to 2.55 Å over the contact's top plane, and the barriers are means over places that differ by up to 0.13 eV", "in the slab's own method the sheet's valence edge lies at +0.23 eV from the Fermi level, so with 0.1 eV of smearing holes enter that band and hold the Fermi level there; the hole barrier uses HSE06's edge with its spin–orbit shift, which lies at +0.33 eV from that one", "a negative hole barrier means that there is none, and its size is overstated, by up to 0.33 eV, since in the slab's own method, which has no spin–orbit coupling, that band begins to fill so much later", "a bond in the sheet has changed by over 10%, so the barriers only say where the free sheet's edges would lie"]}, "run_times": ["starting structure from the learned potential PET-MAD, 2 runs (90 to 97 atoms): 83 to 89 s each on 16 vCPUs (AMD EPYC).", "r²SCAN+rVV10 relaxation in our DFT code (90 atoms): 1,138 s on 16 vCPUs (AMD EPYC).", "r²SCAN+rVV10 single point in our DFT code, 2 runs (90 to 97 atoms): 122 to 154 s each on 60 vCPUs (AMD EPYC).", "r²SCAN+rVV10 single points on the whole and its two parts in our DFT code (90 atoms): 494 s on 16 vCPUs (Intel Xeon).", "r²SCAN+rVV10 relaxation in our DFT code (97 atoms): 318 s on 60 vCPUs (AMD EPYC).", "r²SCAN+rVV10 single points on the whole and its two parts in our DFT code (97 atoms): 335 s on 60 vCPUs (Intel Xeon)."]}